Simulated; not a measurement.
{"step": "C–H + H in a bond of the channel → bare C + H₂, in a cell of charge −1", "site": "a dangling bond on C, backed by three Si", "place": "0.8 Å into the 4H-SiC from interface 2, the C face, (000-1), of 4H-SiC under SiO₂", "stack": "SiO₂ on the polar faces of 4H-SiC", "series": ["H that takes the H off one passivated site (at H185, a dangling bond on C, backed by three Si) in a stack of SiO₂ on the polar faces of 4H-SiC, by that H", "the step X–H + H in a bond of the channel → bare X + H₂, in a cell of charge −1 (X is the site's own atom), at the dangling bonds in a stack of SiO₂ on the polar faces of 4H-SiC"], "model": "The clean cell has 282 atoms and is 11.1 × 11.1 Å in the plane. It repeats 15 Å of 4H-SiC and 11 Å of amorphous SiO₂, with no vacuum. In the plane the 4H-SiC has r²SCAN's lattice constant (a = 3.078 Å). The film is one small, fully bonded network of about 2.2 g/cm³, which stands in for the glass. Interface 1 has 11 Si–O bonds to the film, with one C adatom on three Si. Interface 2 has eight C–Si and three C–O bonds to the film. The cell is one of 48 networks that were annealed by switching bonds under a model of springs, with eight H atoms on chosen sorts of site. The learned potential PET-MAD relaxed the lowest, and r²SCAN chose among eight for a low energy, a clean gap, a small field in the channel and a usual density. The cell was aged until 47 anneals and pushes with PET-MAD proposed nothing that r²SCAN put 0.01 eV lower. r²SCAN then relaxed its atoms and its period. A real interface has many local structures, and this is only one.", "method": "Plane-wave PAW DFT in our DFT code, with waves that fade out about a cutoff of 510 eV and end at 561, the one k-point (¼, ¼, ¼) and 0.01 eV of Gaussian smearing. A model of springs sketched routes for this step, with its possible partners and the sides from which they meet. A learned potential followed those, and proposed 4 routes. The meta-GGA r²SCAN took a single point at each one's top, and relaxed the ends of the lowest 1, with all atoms free in a fixed lattice. It ran a climbing-image nudged elastic band of five inner images on 1 of them. The screened hybrid HSE06 then relaxed that route's ends and band again. The values in the double range-separated hybrid HISS are single points on HSE06's structures. A charge's periodic images are removed by this study's own solution of Komsa and Pasquarello's model for layered dielectrics. A band edge is the bulk's in the same functional, lined up by the potential in its layer. Every functional's start, top and end were solved with a search for lower electronic states. This is one step at one site of one model, and another mechanism can be lower. The energies have no vibrations, tunnelling or temperature.", "known_errors": "Against 10 measured activation energies of H₂'s reaction with dangling bonds and of the H's loss, with zero-point terms, HSE06 was 0.35 eV off on average (16% of their size). That missed our marks, but beat predicting no change between like cases. The others' mean misses were: HISS 0.36 eV (17%), r²SCAN 0.39 eV (18%). At the Si and Ge of a channel, its barriers counted from H₂ in the gas were on average 0.33 eV too low (21%), and its energies to free an H atom 0.48 eV too high (18%). Some of the measured barriers count from H₂ dissolved in the oxide, which could move that first error by 0.1 eV (6%) either way. Those are all in Si, SiGe, SiC or SiO₂, and no other material's, passivant's or step's energy was checked. This stack's HSE06 barrier for holes from 4H-SiC into amorphous SiO₂, at its (0001) face, is 0.64 eV (23%) under the median of 4 laboratories' measurements, which span 1.1 eV. This stack's HSE06 barrier for electrons from the valence edge of 4H-SiC into amorphous SiO₂, at its (0001) face, is 0.72 eV (12%) under one laboratory's measurement. In 162 cases drawn at random, a wider search from another seed found a top over 0.1 eV lower in r²SCAN for 11, by up to 1.05 eV (65% of its barrier). In 124 cases, VASP's r²SCAN barrier on the same structures differed by 0.01 eV on average (0.9%). A site alone was relaxed once from the clean stack's structure, with no search for lower forms. ", "conventions": "The reaction energy is the end's less the start's. Each is this route's own local minimum, with the reactants or the products side by side, and their lowest form can lie well under it. Atoms keep their numbers in the clean stack, but for added ones and the site's own H, which follow those, and z runs across the layers. Each near atom is given in one periodic image, so a bond may cross the cell's edge. An IAO charge is an atom's charge in our DFT code's intrinsic atomic orbitals. This thin cell's gap is wider than the bulk's, so it can hold a carrier on atoms that it would leave in a thick layer.", "bonds_in_HSE06": {"broken": ["C4–H283", "Si18–H284", "Si214–H284"], "formed": ["H283–H284"]}, "barrier_eV": {"HSE06": 1.15, "HISS": 1.22, "r²SCAN": 1.03}, "reverse_barrier_eV": {"HSE06": 0.9, "HISS": 1.08, "r²SCAN": 0.86}, "reaction_energy_eV": {"HSE06": 0.24, "HISS": 0.14, "r²SCAN": 0.17}, "eV over the neutral dangling bond alone, H₂ in the gas and an electron at the conduction edge of 4H-SiC": {"start": {"HSE06": -0.87, "HISS": -0.94, "r²SCAN": -0.71}, "top": {"HSE06": 0.28, "HISS": 0.28, "r²SCAN": 0.32}, "end": {"HSE06": -0.63, "HISS": -0.8, "r²SCAN": -0.54}}, "agreement_of_the_functionals": {"spread_of_the_barrier": "0.19 eV, or 17% of HSE06's barrier", "all_give_the_reaction_energy_one_sign": true}, "paths": {"HSE06": {"distance_along_it_angstrom": [0.0, 0.68, 1.48, 1.93, 2.56, 3.27, 3.39], "uncorrected_energy_eV": [0.0, 0.2, 1.14, 0.73, 0.37, 0.25, 0.25], "lengths_angstrom": {"C3–H284": [2.3, 2.71, 3.04, 3.26, 3.75, 4.13, 4.15], "C4–H283": [1.09, 1.09, 1.4, 1.76, 1.96, 2.13, 2.14], "Si18–H284": [1.75, 2.28, 2.63, 2.82, 3.25, 3.66, 3.69], "Si214–H284": [1.59, 1.54, 1.93, 2.22, 2.56, 2.95, 2.99], "H283–H284": [1.9, 1.73, 0.99, 0.77, 0.75, 0.75, 0.75]}}, "r²SCAN": {"distance_along_it_angstrom": [0.0, 0.5, 1.03, 1.6, 2.16, 3.07, 3.43], "uncorrected_energy_eV": [0.0, 0.12, 0.33, 1.03, 0.55, 0.2, 0.18], "lengths_angstrom": {"C3–H284": [2.31, 2.57, 2.89, 3.06, 3.39, 4.01, 4.14], "C4–H283": [1.09, 1.09, 1.1, 1.4, 1.8, 2.08, 2.12], "Si18–H284": [1.74, 2.1, 2.52, 2.64, 2.92, 3.51, 3.67], "Si214–H284": [1.59, 1.54, 1.55, 1.93, 2.3, 2.79, 2.96], "H283–H284": [1.91, 1.81, 1.57, 0.99, 0.77, 0.75, 0.75]}}}, "hydrogen's_vibrations_in_r²SCAN": {"moving_atoms_with_all_others_held": ["H283", "H284"], "harmonic_modes_per_cm": {"start": [959, 1001, 1173, 1323, 1852, 2945], "top": ["811i", 649, 807, 1272, 1368, 1686], "end": [379, 519, 637, 791, 877, 4236]}, "zero_point_energy_to_add_eV": {"barrier": {"H": -0.215, "D": -0.152}, "reverse_barrier": {"H": -0.103, "D": -0.073}, "reaction_energy": {"H": -0.112, "D": -0.08}}}, "rates": {"about": "Estimates as (kT/h) exp(−barrier/kT), with any zero-point term above, and with no entropy or tunnelling. They are for atoms that already lie as at that end, so the supply of a reactant isn't in them. A barrier under 0.15 eV has none, nor has a path with no top between its ends, or an end that is held or that lies over a dip. The isotope ratio is from the harmonic partition functions of the modes above. An error of 0.1 eV is a factor of 18 at 125 °C, and of 6 at 400 °C.", "forward at 125 °C": {"log10_per_second": {"HSE06": 1.1, "HISS": 0.2, "r²SCAN": 2.6}, "spread_in_decades": 2.4, "rate_over_that_with_D_for_every_moving_H": 5.8}, "forward at 400 °C": {"log10_per_second": {"HSE06": 6.1, "HISS": 5.6, "r²SCAN": 7.0}, "spread_in_decades": 1.4, "rate_over_that_with_D_for_every_moving_H": 2.8}, "reverse at 125 °C": {"log10_per_second": {"HSE06": 2.8, "HISS": 0.6, "r²SCAN": 3.3}, "spread_in_decades": 2.7, "rate_over_that_with_D_for_every_moving_H": 3.4}, "reverse at 400 °C": {"log10_per_second": {"HSE06": 7.2, "HISS": 5.8, "r²SCAN": 7.5}, "spread_in_decades": 1.7, "rate_over_that_with_D_for_every_moving_H": 2.4}}, "electrons_in_HSE06": {"gap of 4H-SiC, eV": 3.13, "start": {"iao_charges": {"H283": 0.2, "H284": -0.27, "C4": -1.01, "C3": -0.57, "Si18": 0.97}, "localised orbitals over the valence edge of 4H-SiC": [{"eV": 0.33, "spin": "both", "filling": 1.0, "largest_shares": {"C3": 0.1, "O256": 0.08, "H284": 0.08, "O271": 0.07}}, {"eV": 0.48, "spin": "both", "filling": 1.0, "largest_shares": {"H284": 0.13, "O271": 0.12, "C4": 0.09, "C14": 0.08}}]}, "top": {"iao_charges": {"H283": 0.16, "H284": -0.29, "C4": -1.11, "C3": -0.56, "Si18": 1.03}, "localised orbitals over the valence edge of 4H-SiC": [{"eV": 1.65, "spin": "both", "filling": 1.0, "largest_shares": {"H284": 0.28, "C4": 0.25, "H283": 0.08, "O271": 0.06}}]}, "end": {"iao_charges": {"H283": 0.03, "H284": -0.05, "C4": -1.19, "C3": -0.56, "Si18": 1.03}, "localised orbitals over the valence edge of 4H-SiC": [{"eV": 1.43, "spin": "both", "filling": 1.0, "largest_shares": {"C4": 0.48}}]}}, "ends_in_HSE06": {"start": [{"atom": "H283", "bonds_angstrom": {"C4": 1.093}}, {"atom": "H284", "bonds_angstrom": {"Si214": 1.593, "Si18": 1.749}, "bond_angles_degrees": [118.7]}, {"atom": "C4", "bonds_angstrom": {"H283": 1.093, "Si30": 1.838, "Si21": 1.839, "Si18": 1.878}, "bond_angles_degrees": [104.6, 105.2, 106.0, 111.3, 113.7, 114.9]}, {"atom": "C3", "bonds_angstrom": {"O256": 1.457, "Si17": 1.853, "Si20": 1.896, "Si18": 1.9}, "bond_angles_degrees": [90.9, 108.8, 110.6, 112.9, 113.4, 119.4]}, {"atom": "Si18", "bonds_angstrom": {"H284": 1.749, "C4": 1.878, "C14": 1.894, "C3": 1.9, "C33": 1.999}}], "end": [{"atom": "H283", "bonds_angstrom": {"H284": 0.747}}, {"atom": "H284", "bonds_angstrom": {"H283": 0.747}}, {"atom": "C4", "bonds_angstrom": {"Si30": 1.791, "Si21": 1.791, "Si18": 1.793}, "bond_angles_degrees": [110.4, 112.0, 112.6]}, {"atom": "C3", "bonds_angstrom": {"O256": 1.46, "Si17": 1.874, "Si18": 1.909, "Si20": 1.913}, "bond_angles_degrees": [98.0, 106.8, 111.1, 111.2, 113.8, 115.9]}, {"atom": "Si18", "bonds_angstrom": {"C4": 1.793, "C33": 1.889, "C14": 1.891, "C3": 1.909}, "bond_angles_degrees": [102.9, 107.1, 108.8, 111.3, 112.4, 113.8]}]}, "near_atoms_in_HSE06_angstrom": {"start": {"H284": [0.18, -0.58, 0.57], "H283": [0.71, 1.22, 0.89], "Si214": [-0.21, -1.89, -0.23], "O261": [0.16, -1.11, -1.64], "O271": [-1.68, -1.62, 0.58], "C4": [0.69, 1.15, 1.98], "O256": [1.25, -2.46, 0.48], "Si208": [1.47, -0.27, -2.06], "O273": [2.46, 0.03, -0.8], "Si18": [0.24, -0.64, 2.32], "C14": [-1.52, -1.21, 1.95], "O282": [-1.09, 2.53, -0.48], "C3": [1.5, -1.99, 1.84], "Si204": [-2.48, 1.83, 0.02], "O243": [1.06, 1.13, -2.77], "Si30": [-0.62, 2.29, 2.55], "O251": [1.3, 3.39, -0.48], "Si21": [2.4, 1.6, 2.51], "Si198": [-0.17, 3.78, 0.08], "Si20": [3.24, -1.4, 2.31], "C1": [-0.19, 3.98, 1.93], "C33": [0.25, -0.67, 4.32], "Si17": [1.09, -3.66, 2.53], "C13": [-0.6, -4.17, 1.96], "C45": [-0.62, 2.29, 4.42], "Si59": [-1.02, 0.55, 4.99], "C36": [2.4, 1.57, 4.39], "Si51": [1.95, -0.18, 4.94], "C2": [2.38, -4.87, 1.92]}, "top, those over 0.1 Å from the start": {"H284": [0.0, 0.0, 0.0], "H283": [0.37, 0.58, 0.71], "Si214": [-0.25, -1.88, -0.36], "O261": [0.21, -1.26, -1.8], "O271": [-1.57, -1.52, 0.57], "O256": [1.16, -2.18, 0.47], "Si18": [0.26, -0.61, 2.55], "C33": [0.25, -0.67, 4.43]}, "end, those over 0.1 Å from the start": {"H284": [0.11, 0.95, -0.81], "H283": [0.4, 0.86, -0.13], "Si214": [-0.21, -2.0, -0.36], "O261": [0.22, -1.2, -1.69], "O271": [-1.28, -1.14, 0.51], "O256": [1.2, -2.19, 0.47], "O273": [2.55, -0.04, -0.87], "Si18": [0.28, -0.58, 2.55], "C14": [-1.42, -1.15, 1.95], "O282": [-1.21, 2.7, -0.51], "O243": [1.12, 1.07, -2.86], "C33": [0.26, -0.67, 4.43]}}, "run_times": ["r²SCAN relaxation in our DFT code (282 atoms): 48 s on 16 vCPUs (AMD EPYC).", "r²SCAN single point with a search for lower states in our DFT code, 5 runs (281 to 283 atoms): 100 to 214 s each on 16 vCPUs (AMD EPYC, Intel Xeon).", "sketches of the reaction's routes from a model of springs: 2 s on 2 vCPUs (AMD EPYC).", "searches for saddles and their ends with a learned potential, and not DFT (283 atoms): 108 s on one shared H100.", "r²SCAN single point in our DFT code, 4 runs (283 atoms): 31 to 110 s each on 16 vCPUs (AMD EPYC, AMD EPYC 9755, Intel Xeon).", "r²SCAN relaxation of a reaction's end in our DFT code, 3 runs (281 to 283 atoms): 89 to 170 s each on 16 vCPUs (AMD EPYC, Intel Xeon).", "r²SCAN elastic band in our DFT code (283 atoms): 660 s on 16 vCPUs (AMD EPYC).", "HSE06 relaxation in our DFT code (282 atoms): 221 s on 16 vCPUs (AMD EPYC).", "HSE06 single point with a search for lower states in our DFT code, 2 runs (281 to 282 atoms): 27 to 29 s each on one H200.", "HSE06 relaxation of a reaction's end in our DFT code, 2 runs (283 atoms): 230 to 242 s each on 16 vCPUs (AMD EPYC, Intel Xeon).", "HSE06 elastic band in our DFT code (283 atoms): 3,337 s on 32 vCPUs (AMD EPYC).", "HSE06 single point with a search for lower states in our DFT code, 3 runs (283 atoms): 605 to 2,172 s each on 32 vCPUs (Intel Xeon).", "HSE06 relaxation of a reaction's end in our DFT code (281 atoms): 21 s on one H200.", "HISS single point with a search for lower states in our DFT code, 3 runs (283 atoms): 633 to 1,813 s each on 32 vCPUs (AMD EPYC, Intel Xeon).", "HISS single point with a search for lower states in our DFT code, 2 runs (281 to 282 atoms): 43 to 53 s each on one H200.", "r²SCAN displacements of hydrogen in our DFT code, 3 runs (283 atoms): 252 to 558 s each on 16 vCPUs (AMD EPYC, Intel Xeon)."]}